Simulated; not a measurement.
{"formula": "Al4SiC4", "space_group": "P6_3mc", "property": "point defect", "of": {"defect": "C on Al's site", "site": ["Al", "2a", 0, 0, 0]}, "method": {"name": "r²SCAN supercell at one k-point, searched from several starting structures in PBEsol, corrected for its size, and set against HSE06's band edges", "program": "VASP 6.6.1, with our DFT code for the band edges and the permittivity, and pydefect 0.10.1 for the correction", "known_error": "This sort of defect wasn't checked systematically, but donors' levels deeper than 0.1 eV were 0.4 eV from measured ones on average, and anion vacancies' 0.6 eV; formation energies were 0.5 eV off for Schottky and Frenkel pairs, nearly all in halides, and a like calculation of neutral oxygen vacancies was 0.8 eV off."}, "notes": ["Aligned by the mean electrostatic potential, HSE06's valence-band top lies 0.50 eV below r²SCAN's, and its conduction-band bottom 0.03 eV below r²SCAN's, whose gap is 1.47 eV with the supercell's settings. Unless it is said below, a deep level stays put while those edges move, so its depth changes by that edge's shift.", "Only the nearest neighbours are listed, so longer bonds may be left out.", "The remaining notes are on the crystal's structure and ground state.", "The gap in r²SCAN is typically 20 to 30% too narrow, by our tests."], "caution": "Some of these results are doubtful; see the notes after them.", "structure": {"cell": {"a": 3.276, "c": 21.689}, "sites": [["Al", "2a", 0, 0, 0], ["Al", "2b", "1/3", "2/3", 0.0849], ["Al", "2b", "1/3", "2/3", 0.3035], ["Al", "2b", "1/3", "2/3", 0.8956], ["Si", "2a", 0, 0, 0.1858], ["C", "2a", 0, 0, 0.1], ["C", "2a", 0, 0, 0.3488], ["C", "2b", "1/3", "2/3", 0.2132], ["C", "2b", "1/3", "2/3", 0.9836]], "relaxed_in": "r²SCAN", "starting_structure": "a measured one from the Crystallography Open Database"}, "values": {"host_band_gap_eV": 1.94, "stable_charges": [1, 0], "further_charges_may_be_stable": true, "transition_levels": [{"charges": "+1/0", "above_valence_band_eV": null, "below_conduction_band_eV": null}], "formation_energy_with_fermi_level_at_valence_band_top_eV": {"+1": 1.81, "0": null}, "formation_energy_with_fermi_level_in_mid_gap_eV": 2.78, "growth_for_these_energies": {"favours_the_defect": "most", "chemical_potentials_from_elements_at_0_K_eV": {"C": 0.0, "Al": -0.39}, "in_equilibrium_with": ["the phases into which the crystal would decompose, in its place", "elemental C", "solid Al₄C₃ from the Materials Project"]}, "opposite_growth": {"chemical_potentials_from_elements_at_0_K_eV": {"C": -0.51, "Al": 0.0}, "in_equilibrium_with": ["the phases into which the crystal would decompose, in its place", "elemental Al", "solid Al₄C₃ from the Materials Project"], "adds_to_formation_energy_eV": 0.9}, "unpaired_electrons": {"+1": 0, "0": 1}}, "ground_state": {"method": "r²SCAN", "program": "our DFT code", "energy_above_hull_meV_per_atom": 51, "magnetic_order": "none"}, "notes_on_the_results": {"notes": ["Charges from +1 to −1 were calculated, in a supercell of 126 atoms whose images lie 8.7 Å apart. There, at one mean-value k-point, away from Γ, VASP relaxed twelve defect structures with PBEsol, and then, with r²SCAN, the best at each charge that the defect held. A relaxation stops, often at its first step in the second functional, once it is predicted to gain under 4 meV more in the first or 8 meV in the second, and that gain is counted. One that runs out of steps may have up to 50 meV left. The size correction (after Kumagai and Oba) uses a static permittivity of 13.6 to 16.2 by axis. Of three sites it is on the one that is lowest at a charge of +1, by 0.13 and 2.14 eV in PBEsol. Its other charges were started only there, and on another site its levels may differ. Of the four sites that Al has, only three were calculated.", "It isn't known whether the defect can turn negative.", "At a charge of +1, it has 3 C at 1.50 to 1.53 Å, where Al had 4 C at 1.92 to 2.17 Å (of which 1 C is now 2.71 Å away), and lies 0.3 Å off the site. At a charge of 0 the defect has the localised electron. 43% of its orbital is on one C. The C's 3 bonds to C, of 1.50 to 1.53 Å, lengthen by 0.02 Å. Farther out, three Al at 2.87 Å move most, by 0.06 Å.", "These energies put the crystal 51 meV per atom above its competing phases of other formulas, so it is taken as level with them, which narrows the chemical potentials' range or fixes them.", "The following capture's numbers are only for information, and aren't settled, since the energy of one of its two charges isn't. At a charge of 0 the defect can capture a hole from the valence-band top, which frees 1.54 eV. The atoms then move, by 0.7 amu^½ Å in mass-weighted distance, and give 0.23 eV to phonons, so the emission peaks at 1.31 eV. Of that relaxation, 0.05 eV is the correction for the cell's size, mostly for the ions' polarisation beyond it. The motion and its forces are only those within the cell. By the forces that set off that motion, the phonons' mean energy is 87 meV, and so the Huang–Rhys factor is 2.6. That makes the band 0.33 eV wide at half its height in the cold, and 0.34 eV at 300 K. The two states' parabolas cross 1.9 eV up, which is the classical barrier to capture without light. Any error in HSE06's gap passes into these energies.", "At a charge of −1 the extra electrons spread widely from each of the search's usual starting structures that settled in PBEsol, whose conduction band lies too low. So four distorted starting structures were relaxed again at a k-point where that band lies 1.12 eV higher. None gave a settled structure with those electrons localised in the gap. A DX centre isn't ruled out.", "At a charge of 0 the electron is loosely trapped. In our tests such ones came out up to 1.1 eV deeper than in HSE06, so that charge's energy and levels aren't settled.", "These numbers aren't settled, and are only for information. With the Fermi level at the valence-band top, the formation energy came out at 3.35 eV at a charge of 0. A localised carrier's energy is from an orbital of the distorted cell without it, and moves with its band edge from r²SCAN to HSE06. Counted from the valence-band top, the runs put the level (+1/0) at 1.54 eV.", "No growth is in equilibrium with so unstable a crystal. Its own atoms' chemical potentials are on average 0.05 eV higher than those that are used, and one element's may be many times that, which would shift the formation energies, but not the levels.", "The remaining notes are on the crystal's structure and ground state.", "Learned potentials relaxed some other structures of this formula and put them higher, and DFT didn't calculate them, so one may still be lower."]}, "run_times": {"this_property": ["Our DFT code, r²SCAN single point (18 atoms, 98 k-points): 9 s on 4 vCPUs (Intel Xeon).", "Our DFT code, HSE06 single point (18 atoms, 128 k-points): 42 s on 16 vCPUs (AMD EPYC).", "Our DFT code, r²SCAN single point with band energies (18 atoms, 162 k-points, bands at 4 k-points): 12 s on 4 vCPUs (AMD EPYC).", "Our DFT code, r²SCAN DFPT Γ-point phonons, permittivity and Born charges with their ground state (18 atoms, 128 k-points, further k-points of its own for the field's response): 30 s on 16 vCPUs (AMD EPYC).", "pydefect, finite-size charge corrections, 18 runs: 2 to 7 s each on 4 vCPUs (AMD EPYC), summing to 67 s.", "Its runs, timed or not, include those on the perfect crystal, and any on an element, but not those behind its hull of competing phases."]}}